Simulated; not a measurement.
{"material": "Ir(001) on Ca-ended CaZrO₃(010) (orthorhombic perovskite structure)", "family": "metal films on oxides and halides", "design": {"metal": "Ir(001)", "substrate": "CaZrO3(010):Ca"}, "interface": "Ir(001) on Ca-ended CaZrO₃(010) (orthorhombic perovskite structure)", "metal_structure": "fcc", "model": "A clean film on a clean face, at 0 K. It is strained to a common cell with at least six of its atoms to a layer, and never to a smaller one or a multiple of that, even where the two lattices match, so it usually meets the face at many different sites. The work of adhesion is the work to part them, or twice the metal's surface energy if that is less. The contact angle follows from it by the Young–Dupré equation.", "method": "r²SCAN+rVV10 with PAW at 450 eV, in the DFT code. The learned potential PET-MAD searched for the face's reconstruction and the film's placing, and DFT relaxed the lowest that it found, with the ceramic's lower half held and the film's outer layers rigid. There is no dipole correction. Each material's crystal and surface energy, and an insulator's band edges, were calculated once beforehand, and aren't among this design's timed runs.", "check_against_measurements": {"summary": "The work of adhesion was compared with published wetting, mostly read at second hand (Harding 1970, Ogino 1973, Li 1992, Gladkikh 2015, and others). Nearly all is of liquid drops, whose works were divided by 0.78, the median ratio of the liquids' measured tensions to the calculated surface energies. On 46 pairs, changes were 0.73 J/m² off, against 0.84 for predicting none, but changes of substrate alone were no better than predicting none, and Fe, Co and Ni on silica came out about 1 J/m² too low. So the least change is supported only for a change of metal. A single contact angle, fitted to all pairs, does better, at 0.60. Pairs that reacted in the laboratory were left out, though some are allowed here, such as Ti on MgO. The angle was not scored, and the height and the barrier are unchecked. Three pairs that were found later, on Y₂O₃ and BaTiO₃, were missed by 0.4 to 0.6 J/m², and leave those figures nearly as they are. Only 16 of the listed crystals were compared, so the rest are unchecked, as are films of Sb, Bi and compounds.", "properties": {"work of adhesion": {"bar": "missed, with an error in a change of 0.73 J/m² where at most 0.45 was allowed, and 73% of signs right where 80% were needed", "least_change_taken_as_resolved": "0.8 J/m²"}}, "failed": {"a work of adhesion's change between two substrates": "an error in a change of 0.68 J/m², against a bar of 0.45 and 0.60 for predicting no change"}}, "warnings": ["This face's ending names its highest atoms, or an ionic crystal's highest cation, which needn't make up its whole outer plane."], "work_of_adhesion_J_per_m2": 1.49, "work_to_part_J_per_m2": 1.49, "work_to_part_before_sides_relax_J_per_m2": 2.18, "work_to_part_by_PET_MAD_J_per_m2": 0.85, "given_back_as_sides_relax_J_per_m2": {"film": 0.3, "ceramic": 0.39}, "contact_angle_degrees": 126, "metal_surface_energy_J_per_m2": 3.55, "ceramic_surface_energy_mean_of_both_faces_J_per_m2": 1.48, "first_layer_above_highest_ceramic_atom_angstrom": 2.2, "first_layer_to_nearest_ceramic_atom": {"Ir–Ca": {"least_angstrom": 2.76, "mean_angstrom": 2.98, "film_atoms": 9, "film_atoms_near_the_least": 7, "near_means_within_angstrom": 0.35}, "Ir–O": {"least_angstrom": 2.12, "mean_angstrom": 2.86, "film_atoms": 9, "film_atoms_near_the_least": 4, "near_means_within_angstrom": 0.35}, "Ir–Zr": {"least_angstrom": 4.14, "mean_angstrom": 4.55, "film_atoms": 9, "film_atoms_near_the_least": 4, "near_means_within_angstrom": 0.35}}, "in_the_top_angstrom_of_a_cell_of_the_bare_face": "2 O and 2 Ca", "area_angstrom2": 64.1, "film_principal_strains": [0.0007, -0.0325], "angle_as_laid_between_film_shortest_in_plane_bond_and_face_shortest_repeat_degrees": 46.0, "k_mesh": [3, 3, 1], "electron_barrier_with_HSE06_edges_eV": 2.36, "ceramic_HSE06_gap_on_its_mesh_eV": 5.66, "barrier_range_over_the_middle_atoms_eV": 0.32, "barrier_definition": "The bulk's HSE06 conduction edge, lined up on the electrostatic potential at the slab's middle atoms, less the slab's r²SCAN+rVV10 Fermi level. The range is the span of those atoms' line-ups. That span is between single sites of a thin, relaxed slab, and isn't the mean's error. In 173 test designs the innermost atoms alone moved the mean by at most about 0.25 eV.", "bulk_HSE06_and_r2SCAN_edges_seconds_on_16_CPUs": 69, "crystals": ["CaZrO₃ is indexed in Pnma, with a = 5.755 Å, b = 7.991 Å, c = 5.565 Å, as DFT relaxed it. It started from the Crystallography Open Database's entry 1532747, which PET-MAD relaxed first."], "structure_relaxed_by_PET_MAD": {"cell_angstrom": [[5.565, 5.755, 0.0], [-5.565, 5.755, 0.0], [0.0, 0.0, 33.506]], "elements": ["Ca", "Ca", "Ca", "Ca", "O", "O", "O", "O", "O", "O", "O", "O", "Zr", "Zr", "Zr", "Zr", "O", "O", "O", "O", "Ca", "Ca", "Ca", "Ca", "O", "O", "O", "O", "O", "O", "O", "O", "Zr", "Zr", "Zr", "Zr", "O", "O", "O", "O", "Ca", "Ca", "Ca", "Ca", "O", "O", "O", "O", "O", "O", "O", "O", "Zr", "Zr", "Zr", "Zr", "O", "O", "O", "O", "Ca", "Ca", "Ca", "Ca", "O", "O", "O", "O", "O", "O", "O", "O", "Zr", "Zr", "Zr", "Zr", "O", "O", "O", "O", "Ir", "Ir", "Ir", "Ir", "Ir", "Ir", "Ir", "Ir", "Ir", "Ir", "Ir", "Ir", "Ir", "Ir", "Ir", "Ir", "Ir", "Ir", "Ir", "Ir", "Ir", "Ir", "Ir", "Ir", "Ir", "Ir", "Ir", "Ir", "Ir", "Ir", "Ir", "Ir", "Ir", "Ir", "Ir", "Ir"], "positions_angstrom": [[-2.63, 5.426, 19.718], [2.871, 5.559, 19.776], [0.192, 8.121, 19.745], [0.018, 2.894, 19.718], [-2.269, 3.085, 19.89], [-3.084, 8.926, 19.987], [5.163, 6.302, 19.954], [-0.253, 5.467, 19.888], [1.704, 6.873, 18.308], [-3.746, 6.76, 18.152], [1.063, 9.741, 18.342], [0.934, 3.86, 17.861], [2.794, 8.635, 17.868], [2.721, 2.858, 17.96], [-5.528, 5.787, 18.004], [0.037, 5.69, 17.824], [-1.75, 4.652, 17.456], [3.831, 4.632, 17.695], [-1.112, 1.714, 17.396], [-1.032, 7.523, 17.758], [2.911, 6.048, 15.93], [-2.827, 6.003, 15.879], [0.022, 3.134, 15.818], [-0.094, 8.9, 15.974], [2.164, 8.393, 15.884], [2.334, 2.597, 15.886], [-5.075, 5.474, 15.91], [0.605, 5.617, 15.846], [-1.107, 1.711, 14.331], [-1.042, 7.512, 14.314], [-1.685, 4.6, 14.344], [3.849, 4.612, 14.341], [-5.582, 5.727, 13.882], [-0.004, 5.761, 13.866], [2.78, 8.62, 13.875], [2.813, 2.86, 13.876], [1.102, 9.786, 13.416], [1.083, 3.991, 13.476], [1.691, 6.903, 13.391], [-3.869, 6.877, 13.48], [-2.859, 5.455, 11.866], [2.706, 5.455, 11.866], [0.076, 8.333, 11.866], [0.076, 2.578, 11.866], [-2.177, 3.12, 11.866], [-2.178, 8.875, 11.866], [4.96, 5.998, 11.866], [-0.605, 5.998, 11.866], [1.654, 6.937, 10.366], [-3.911, 6.937, 10.366], [1.128, 9.814, 10.365], [1.128, 4.059, 10.365], [2.785, 8.618, 9.888], [-2.78, 8.618, 9.888], [-0.002, 11.496, 9.888], [-0.002, 5.741, 9.888], [-1.665, 4.584, 9.385], [3.899, 4.584, 9.385], [-1.117, 1.706, 9.384], [-1.117, 7.461, 9.384], [2.939, 6.009, 7.749], [-2.625, 6.009, 7.749], [-0.157, 3.131, 7.749], [-0.157, 8.887, 7.749], [2.148, 8.412, 7.872], [2.148, 2.656, 7.872], [-4.93, 5.534, 7.872], [0.634, 5.534, 7.872], [-1.201, 1.574, 6.319], [-1.201, 7.33, 6.319], [-1.581, 4.452, 6.319], [3.983, 4.452, 6.319], [-5.436, 5.768, 5.963], [0.129, 5.768, 5.963], [2.654, 8.645, 5.963], [2.654, 2.89, 5.963], [1.073, 9.754, 5.5], [1.073, 3.999, 5.5], [1.71, 6.876, 5.5], [-3.855, 6.876, 5.5], [1.733, 10.705, 22.324], [3.459, 8.775, 21.984], [-0.091, 12.52, 22.037], [-0.097, 8.808, 22.406], [1.754, 6.877, 22.311], [-1.917, 10.696, 22.401], [3.644, 12.637, 22.32], [5.503, 10.825, 21.988], [1.909, 14.526, 22.036], [1.701, 12.688, 24.08], [3.651, 10.696, 24.104], [5.463, 8.815, 23.804], [-0.081, 10.736, 24.229], [1.816, 8.796, 24.171], [3.662, 6.922, 24.121], [-1.976, 8.784, 24.211], [-0.089, 6.857, 24.19], [1.706, 4.926, 24.106], [1.766, 10.713, 26.089], [3.621, 8.795, 26.089], [-0.089, 12.632, 26.089], [-0.089, 8.795, 26.089], [1.766, 6.876, 26.089], [-1.944, 10.713, 26.089], [3.621, 12.632, 26.089], [5.476, 10.713, 26.089], [1.766, 14.55, 26.089], [1.766, 12.632, 28.006], [3.621, 10.713, 28.006], [5.476, 8.795, 28.006], [-0.089, 10.713, 28.006], [1.766, 8.795, 28.006], [3.621, 6.876, 28.006], [-1.944, 8.795, 28.006], [-0.089, 6.876, 28.006], [1.766, 4.958, 28.006]]}, "structure_relaxed_by_DFT": {"cell_angstrom": [[5.565, 5.755, 0.0], [-5.565, 5.755, 0.0], [0.0, 0.0, 33.506]], "elements": ["Ca", "Ca", "Ca", "Ca", "O", "O", "O", "O", "O", "O", "O", "O", "Zr", "Zr", "Zr", "Zr", "O", "O", "O", "O", "Ca", "Ca", "Ca", "Ca", "O", "O", "O", "O", "O", "O", "O", "O", "Zr", "Zr", "Zr", "Zr", "O", "O", "O", "O", "Ca", "Ca", "Ca", "Ca", "O", "O", "O", "O", "O", "O", "O", "O", "Zr", "Zr", "Zr", "Zr", "O", "O", "O", "O", "Ca", "Ca", "Ca", "Ca", "O", "O", "O", "O", "O", "O", "O", "O", "Zr", "Zr", "Zr", "Zr", "O", "O", "O", "O", "Ir", "Ir", "Ir", "Ir", "Ir", "Ir", "Ir", "Ir", "Ir", "Ir", "Ir", "Ir", "Ir", "Ir", "Ir", "Ir", "Ir", "Ir", "Ir", "Ir", "Ir", "Ir", "Ir", "Ir", "Ir", "Ir", "Ir", "Ir", "Ir", "Ir", "Ir", "Ir", "Ir", "Ir", "Ir", "Ir"], "positions_angstrom": [[-2.625, 5.406, 19.668], [2.875, 5.58, 19.73], [0.21, 8.125, 19.676], [0.017, 2.902, 19.66], [-2.265, 3.077, 19.863], [-3.149, 8.97, 19.957], [5.156, 6.343, 19.926], [-0.24, 5.416, 19.86], [1.704, 6.874, 18.271], [-3.738, 6.762, 18.148], [1.068, 9.748, 18.317], [0.925, 3.848, 17.81], [2.803, 8.636, 17.834], [2.717, 2.862, 17.94], [-5.519, 5.793, 17.983], [0.04, 5.68, 17.791], [-1.755, 4.662, 17.438], [3.841, 4.632, 17.688], [-1.104, 1.724, 17.378], [-1.039, 7.518, 17.738], [2.918, 6.055, 15.913], [-2.821, 6.016, 15.86], [0.032, 3.135, 15.777], [-0.102, 8.914, 15.964], [2.158, 8.401, 15.869], [2.343, 2.603, 15.878], [-5.073, 5.495, 15.904], [0.615, 5.62, 15.829], [-1.111, 1.712, 14.32], [-1.037, 7.517, 14.31], [-1.684, 4.604, 14.336], [3.855, 4.612, 14.345], [-5.58, 5.729, 13.872], [-0.003, 5.765, 13.856], [2.778, 8.624, 13.865], [2.818, 2.864, 13.867], [1.1, 9.788, 13.408], [1.084, 3.988, 13.472], [1.692, 6.904, 13.38], [-3.867, 6.878, 13.481], [-2.859, 5.455, 11.866], [2.706, 5.455, 11.866], [0.076, 8.333, 11.866], [0.076, 2.578, 11.866], [-2.177, 3.12, 11.866], [-2.178, 8.875, 11.866], [4.96, 5.998, 11.866], [-0.605, 5.998, 11.866], [1.654, 6.937, 10.366], [-3.911, 6.937, 10.366], [1.128, 9.814, 10.365], [1.128, 4.059, 10.365], [2.785, 8.618, 9.888], [-2.78, 8.618, 9.888], [-0.002, 11.496, 9.888], [-0.002, 5.741, 9.888], [-1.665, 4.584, 9.385], [3.899, 4.584, 9.385], [-1.117, 1.706, 9.384], [-1.117, 7.461, 9.384], [2.939, 6.009, 7.749], [-2.625, 6.009, 7.749], [-0.157, 3.131, 7.749], [-0.157, 8.887, 7.749], [2.148, 8.412, 7.872], [2.148, 2.656, 7.872], [-4.93, 5.534, 7.872], [0.634, 5.534, 7.872], [-1.201, 1.574, 6.319], [-1.201, 7.33, 6.319], [-1.581, 4.452, 6.319], [3.983, 4.452, 6.319], [-5.436, 5.768, 5.963], [0.129, 5.768, 5.963], [2.654, 8.645, 5.963], [2.654, 2.89, 5.963], [1.073, 9.754, 5.5], [1.073, 3.999, 5.5], [1.71, 6.876, 5.5], [-3.855, 6.876, 5.5], [1.717, 10.713, 22.263], [3.498, 8.795, 21.974], [-0.104, 12.549, 21.996], [-0.108, 8.82, 22.324], [1.737, 6.895, 22.258], [-1.929, 10.707, 22.337], [3.62, 12.666, 22.253], [5.465, 10.816, 21.97], [1.861, 14.567, 22.003], [1.706, 12.681, 23.991], [3.635, 10.71, 23.997], [5.457, 8.814, 23.883], [-0.093, 10.748, 24.13], [1.804, 8.809, 24.075], [3.641, 6.928, 24.018], [-1.99, 8.797, 24.109], [-0.107, 6.86, 24.084], [1.703, 4.945, 24.013], [1.752, 10.727, 26.01], [3.607, 8.809, 26.01], [-0.103, 12.645, 26.01], [-0.103, 8.809, 26.01], [1.752, 6.89, 26.01], [-1.958, 10.727, 26.01], [3.607, 12.645, 26.01], [5.462, 10.727, 26.01], [1.752, 14.564, 26.01], [1.752, 12.645, 27.927], [3.607, 10.727, 27.927], [5.462, 8.808, 27.927], [-0.103, 10.727, 27.927], [1.752, 8.808, 27.927], [3.607, 6.89, 27.927], [-1.958, 8.808, 27.927], [-0.103, 6.89, 27.927], [1.752, 4.972, 27.927]]}, "run_times": ["search of a film's placings with PET-MAD (116 atoms): 110 s on 16 vCPUs (AMD EPYC).", "r²SCAN+rVV10 relaxation of a slab, 5 runs (36 to 116 atoms): 30 to 753 s each on 16 vCPUs (AMD EPYC).", "r²SCAN+rVV10 levels of a slab (116 atoms): 244 s on 16 vCPUs (Intel Xeon)."]}